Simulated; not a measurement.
{"formula": "TaMo2Te4Se2", "space_group": "R3m", "property": "band gap", "method": {"name": "HSE06, without phonons or spin–orbit coupling", "program": "dft", "known_error": "In our tests HSE06 left no gap in two magnets that are measured to have one of about 1 eV or more."}, "notes": ["The calculation keeps the crystal's symmetry, so it could miss a gap that needs orbitals or charges to order, or atoms to pair.", "Spin–orbit coupling, which is left out, can open a gap in a partly filled 4d or 5d shell.", "An atomic sphere holds only a third to three quarters of a 4d or 5d ion's spin.", "The remaining notes are on the crystal's structure and ground state.", "The magnetic orders were compared without spin–orbit coupling, which is strong on Ta, and can change which is lowest."], "caution": "The crystal's structure or ground state is in some doubt; see the notes after the results.", "values": {"band_gap_eV": 0.0, "sizes_of_the_largest_moments_within_atomic_spheres_μB": {"Ta": 0.48}}, "structure": {"cell": {"a": 3.508, "c": 61.976}, "sites": [["Ta", "3a", 0, 0, 0], ["Mo", "3a", 0, 0, 0.2244], ["Mo", "3a", 0, 0, 0.4431], ["Te", "3a", 0, 0, 0.0806], ["Te", "3a", 0, 0, 0.1389], ["Te", "3a", 0, 0, 0.5286], ["Te", "3a", 0, 0, 0.5869], ["Se", "3a", 0, 0, 0.3068], ["Se", "3a", 0, 0, 0.36]], "relaxed_in": "r²SCAN+rVV10", "starting_structure": "a calculated one from the Alexandria database"}, "ground_state": {"method": "r²SCAN+rVV10", "program": "dft", "energy_above_hull_meV_per_atom": 1, "band_gap_eV": 0.0, "band_gap_with_spin_orbit_eV": 0.0, "magnetic_order": "antiferromagnetic"}, "notes_on_the_results": {"notes": ["The bands touch, cross or nearly do, so any gap is under 0.05 eV.", "The band edges aren't followed once the gap has closed, so how far the bands overlap or have crossed is unknown.", "The remaining notes are on the crystal's structure and ground state.", "The crystal's relaxation began in space group P3m1 with 9 atoms in the primitive cell, and didn't keep that symmetry.", "DFT often gives a metal weak moments that the real one lacks, so this one's may not be real.", "Against the structure on which the magnetic orders were first compared, the lowest one's relaxation strains the crystal by up to 5.2% and shifts atoms by up to 0.86 Å."]}, "run_times": {"this_property": ["HSE06 single point with band energies (36 atoms, 6 k-points, bands at 10 k-points, spin-polarised): 7.0 min on 32 vCPUs (AMD EPYC).", "PBEsol+U single point, 8 runs (36 atoms, 4 k-points, spin-polarised): 36 to 59 s each on 4 vCPUs (AMD EPYC), summing to 5.7 min.", "PBEsol+U search for the lowest filling of the orbitals (36 atoms, 4 k-points, spin-polarised, light settings): 14 min on 4 vCPUs (AMD EPYC).", "HSE06 single point with band energies (36 atoms, 6 k-points, bands at 10 k-points, spin-polarised): 47 min on 32 vCPUs (AMD EPYC).", "Together these used 30 vCPU-hours."]}}